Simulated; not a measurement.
{"formula": "AuRhF5", "space_group": "C2/c", "property": "electric field gradients and quadrupole couplings", "method": {"name": "r²SCAN", "program": "dft", "known_error": "These runs use the DFT code's usual PAW data, as the ground state did."}, "notes": ["The gradients are for atoms at rest. Vzz is the tensor's principal value of largest size. A coupling is the size of eQVzz/h, for the isotope's tabulated quadrupole moment Q (Stone, IAEA, INDC(NDS)-0833, 2021). A site's number counts its element's sites in the structure's order.", "Spin–orbit coupling is left out, which can move the gradients at and beside Au. In our tests it moved some heavy elements' by next to nothing, and Bi's in Bi₂Se₃ by over half.", "The gradients are those of the magnetic state, whose order, uneven filling of the orbitals or slight distortion can give a site a gradient or an asymmetry that the structure's symmetry forbids. Where it makes a site's atoms differ, the largest is given. An NQR line leaves out the hyperfine field of that order, which would split it.", "The remaining notes are on the crystal's structure and ground state.", "r²SCAN can choose the wrong magnetic order, or give one to a crystal that really has none."], "caution": "Some of these results are doubtful; see the notes after them.", "structure": {"cell": {"a": 6.219, "b": 9.477, "c": 7.318, "beta": 102.2}, "sites": [["Au", "4e", 0, 0.3619, 0.25], ["Rh", "4a", 0, 0, 0], ["F", "4e", 0, 0.9194, 0.25], ["F", "8f", 0.0684, 0.1958, 0.4469], ["F", "8f", 0.1781, 0.4729, 0.9227]], "relaxed_in": "r²SCAN", "starting_structure": "a calculated one from the Alexandria database"}, "values": {"sites": {"Au": {"Vzz_1e21_V_per_m2": -13.7, "asymmetry": 0.54, "Vzz_axis": "at 79° to its shortest bond (to F)", "isotope": "197Au", "quadrupole_coupling_size_MHz": 182, "highest_NQR_line_MHz": 95.1}, "Rh": {"Vzz_1e21_V_per_m2": 4.91, "asymmetry": 0.51}, "F1": {"Vzz_1e21_V_per_m2": 17.2, "asymmetry": 0.56}, "F2": {"Vzz_1e21_V_per_m2": 20.5, "asymmetry": 0.32}, "F3": {"Vzz_1e21_V_per_m2": 14.8, "asymmetry": 0.88}}}, "ground_state": {"method": "r²SCAN", "program": "dft", "energy_above_hull_meV_per_atom": 99, "magnetic_order": "ferromagnetic"}, "notes_on_the_results": {"notes": ["By Löwdin's projections in the DFT code, Au's d orbitals hold 9.28 electrons, and dxy + dx²−y² − (dxz + dyz)/2 − dz² is −0.55, with z along the axis of Vzz. These counts move charge from anions to cations, so they compare only between sites with like neighbours, and to about 0.03 electron. A positive imbalance makes Vzz more positive, but uneven p orbitals, which aren't counted, often outweigh it.", "The gradient at Au is less sure than the known error says. Those of linear gold(I) were 11 to 38% too small, and those of square-planar gold(III) up to 1.9 mm/s off, most of all where the measured one is near zero.", "Where the asymmetry is near 1, Vzz's sign and axis say little.", "The remaining notes are on the crystal's structure and ground state.", "Without a U, the gap in r²SCAN of a compound with moments on an open d shell can be several times too narrow."]}, "run_times": {"this_property": ["r²SCAN single point with electric field gradients (14 atoms, 192 k-points, spin-polarised): 67 s on 4 vCPUs (Intel Xeon).", "r²SCAN single point (14 atoms, 192 k-points, spin-polarised): 29 s on 16 vCPUs (AMD EPYC).", "Together these used 12 vCPU-minutes."]}}